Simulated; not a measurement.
{"series": "Scattering at IrAl(110), with about 8 annealed adsorbed atoms on each nm²", "what_changes": "the element", "about": "These values are gathered from the members' own records, and the series may have further members that aren't given here. A pair of members is compared in the methods that have both. The methods disagree on it if two put it in opposite orders, each by more than any stated margin, and it's otherwise too close to tell if one is within that margin. Signs are counted likewise. A percentage is null where the mean size is within the margin. Agreement between methods doesn't show that they're right.", "quantities": [{"quantity": "drift_lost", "methods_and_checks": ["Plane-wave PAW DFT in the DFT code gave the probabilities with which the face reflects each Bloch state at the Fermi level of a half-infinite crystal into each other one. Boltzmann's equation then gave what that costs a current along the face, with the crystal's own band velocities and one mean free path for all states. Nothing is fitted. Structures were relaxed in r²SCAN (with rVV10 under a sheet), in cells about 1 nm wide, but for steps and ordered layers. A learned potential first relaxed any defects and roughness, and annealed or melted any cover that was laid at random, which may have ordered. All methods share those structures. Faces and their endings were chosen by their geometry, and not by their energies. drift_lost is 0 for a face that keeps every electron's velocity along it, and 1 for a diffuse one, and it passes 1 where electrons are turned back. One minus it is the specularity that gives a thick film the same resistivity under Fuchs' boundary condition on this crystal's own Fermi surface. That isn't the one that the free-electron formula would fit, nor the share that keeps its wavevector. The added resistivity times the thickness is for one such face on a film that is much thicker than the mean free path, and doesn't depend on that path. Both are means over the current's directions in the face, unless one is named. A point defect's cross-section is the rise in drift_lost over the flat bare face's, times the area for each defect. The atoms are frozen. Left out are roughness on scales beyond the cell, any conduction by surface states or by a covering layer itself, collisions while an electron lingers at the face, and a thin film's own quantised bands. This method missed its lab check. The main method differed from 14 measured rises in resistivity of thin single-crystal films, of 6 elemental metals, by a factor of 1.8 on average (all too low), with a guessed roughness or cover and the other face diffuse. In the one magnet it was over fourfold too low. It differed from 12 measured effects of covering or roughening a face by a factor of 2.0 on average, and on differences between one metal's covers did hardly better than predicting none. Nearly all of those measurements are from one laboratory. No compound has a firm check. Earlier calculations of scattering at faces missed too. For adsorbates in eight small cells, a cutoff of 570 eV, a thicker slab and a denser self-consistent mesh each moved drift_lost by at most 1.5%, four times the summed k-points by at most 3% (but one bare face's by 7%), and a deeper and finer relaxation by at most 6%. Cells 1.5 times as wide moved it by at most 3% for four rough faces and by +13% for an oxidised one, and raised four lone adsorbates' cross-sections by 0 to 23%. A smearing of 0.2 eV can itself change a face's reflections. Quantum wave packets, in tight-binding models fitted to DFT, were run on wide unrelaxed films 4 to 10 nm thick, with a lifetime of 15 fs. Their rise over the bulk's resistivity was the following multiple of this model's for the same finite film: 1.07 to 1.4 for rough Cu(111) and Cu(100), 1.4 to 1.6 for rough Rh(111), 1.6 to 2.4 for rough Mo(100), 0.8 to 0.9 for flat Cu(111), 1.2 to 1.3 for flat Rh(111), and 1.6 to 1.9 for flat Mo(100). On flat Cu(100) they gave a rise of 2 to 4%, where this model gives under 0.5%."], "members": [{"member": "flat and bare", "r²SCAN": 0.248, "PBEsol": 0.233, "LAK": 0.285, "PBEsol+SOC": 0.193}, {"member": "about 8 C atoms on each nm², laid at random and annealed", "note": "Its two samples' drift_lost differs by 0.06. Its own record has a doubt."}, {"member": "about 8 F atoms on each nm², laid at random and annealed", "note": "Its own record has a doubt."}, {"member": "about 8 H atoms on each nm², laid at random and annealed", "note": "Its own record has a doubt."}, {"member": "about 8 N atoms on each nm², laid at random and annealed", "note": "Its own record has a doubt."}, {"member": "about 8 O atoms on each nm², laid at random and annealed", "note": "Its two samples' drift_lost differs by 0.07. Its own record has a doubt."}]}]}